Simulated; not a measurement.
{"formula": "EuPd2", "space_group": "Fd-3m", "property": "plasma frequency and Fermi velocity", "method": {"name": "r²SCAN", "program": "The DFT code and BoltzTraP2 26.3.1", "known_error": "In our tests on 28 metals, its plasma frequencies missed the measured ones by 13% in the median and were mostly too high, most of all in the magnets Fe and FeSn, at 1.7 and 2.6 times the measured."}, "notes": ["BoltzTraP2 interpolated the bands from 413 irreducible k-points. The sums over the Fermi surface are at 300 K, without spin–orbit coupling. The plasma frequency is Drude's, unscreened. All electrons are taken to have one mean free path λ, which isn't calculated. Correlations that make electrons heavier are left out.", "These are the figures of the magnetic order that is given, and can change much with that order.", "The remaining notes are on the crystal's structure and ground state.", "r²SCAN puts Eu's filled 4f levels too high, which narrows the gap of a compound of divalent Eu or closes it, and its volume can be 5% too small.", "r²SCAN can choose the wrong magnetic order in a metal."], "values": {"plasma_frequency_eV": 2.61, "rms_fermi_velocity_1e5_m_per_s": 3.07, "resistivity_times_mean_free_path_1e-16_ohm_m2": 27.3, "spin_polarisation_of_current_percent": 26}, "structure": {"origin_choice": 2, "cell": {"a": 7.762}, "sites": [["Eu", "8a", 0.125, 0.125, 0.125], ["Pd", "16d", 0.5, 0.5, 0.5]], "relaxed_in": "r²SCAN", "starting_structure": "a calculated one from the Materials Project"}, "ground_state": {"method": "r²SCAN", "program": "dft", "energy_above_hull_meV_per_atom": 0, "magnetic_order": "ferromagnetic"}, "notes_on_the_results": {"notes": ["The mean plasma frequency is 2.07 eV for the majority spin and 1.59 eV for the minority spin, which add in squares. In these sums the two spins have 0.48 and 0.06 states per eV and atom, with root-mean-square velocities of 2.57 and 5.82 × 10⁵ m/s. With one relaxation time, the current's spin polarisation is 26%, in favour of the majority spin."]}, "run_times": {"this_property": ["r²SCAN single point with band energies, 2 runs (6 atoms, 9×9×9 k-mesh, spin-polarised): 16 s (bands at 35 k-points) and 21 s (bands at 72 k-points) on 4 vCPUs (AMD EPYC).", "r²SCAN single point with band energies, 5 runs (6 atoms, 9×9×9 k-mesh, spin-polarised): from 12 s to 20 s (both of those: bands at 320 k-points) on 16 vCPUs (AMD EPYC), summing to 77 s.", "BoltzTraP2, band interpolation and Boltzmann transport, 4 runs (6 atoms, 25 bands): from 21 s (165 irreducible k-points) to 29 s (413 irreducible k-points) on 4 vCPUs (Intel Xeon), summing to 1.7 min.", "Together these used 30 vCPU-minutes."]}}